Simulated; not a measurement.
{"formula": "ZrTiAl", "space_group": "Cmcm", "property": "Bader charges", "method": {"name": "r²SCAN, with Bader's analysis of the density", "program": "our DFT code", "known_error": "In our tests on over 100 crystals, our DFT code's and VASP's mean charges of an element differed by 0.01 e in the median, and by about 0.3 e at most, in perchlorates, where our DFT code's match a calculation with all the electrons."}, "notes": ["A Bader charge is not an oxidation state: in a salt it's usually smaller, and in an alloy it also counts how the atoms share the space.", "Our own script averages the atoms' charges, and gives any maximum of the density on a bond between two like atoms of a non-metal or metalloid to those atoms.", "Electrons between the atoms, as in an electride, count as an atom's unless the density has a maximum there."], "caution": "The crystal's structure or ground state is in some doubt; see the notes after the results.", "structure": {"cell": {"a": 3.174, "b": 14.792, "c": 4.766}, "sites": [["Zr", "4c", 0, 0.0686, 0.25], ["Ti", "4c", 0, 0.7344, 0.25], ["Al", "4c", 0, 0.3874, 0.25]], "relaxed_in": "r²SCAN", "starting_structure": "a calculated one from the Alexandria database"}, "values": {"mean_charges_e": {"Zr": 0.67, "Ti": 0.5, "Al": -1.17}, "mean_basin_volumes_Å3": {"Zr": 18.5, "Ti": 15.1, "Al": 22.3}}, "ground_state": {"method": "r²SCAN", "program": "our DFT code", "energy_above_hull_meV_per_atom": 43, "magnetic_order": "antiferromagnetic"}, "notes_on_the_results": {"notes": ["The remaining notes are on the crystal's structure and ground state.", "Another structure of this formula, one from Alexandria in space group P6_3/mmc, lies 8 meV per atom below the crystal.", "Only some starts reach its moments, and DFT often gives such a metal moments that the real one lacks, so this one's may not be real.", "In its magnetic order, a distortion strains the crystal by up to 0.3%, which is averaged out in the structure that is given."]}, "run_times": {"this_property": ["Our DFT code, r²SCAN single point with Bader charges (12 atoms, 486 k-points, spin-polarised): 1.8 min on 16 vCPUs (AMD EPYC)."]}}